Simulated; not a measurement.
{"material": "amorphous Ga₀.₉Y₀.₁O₁.₂₉N₀.₁₄ on GaN", "family": "amorphous insulators on GaN and silicon carbide", "design": {"channel": "GaN", "host": "Ga", "guest": "Y", "share": 0.1, "nitrogen": 0.1}, "what": "one periodic stack of amorphous Ga₀.₉Y₀.₁O₁.₂₉N₀.₁₄ and GaN(0001), with two interfaces", "formula": "Ga167Y5H18N128O75", "method": "Quenched from the melt with the learned potential PET-MAD, and partly relaxed in r²SCAN with the channel's inner planes held. The barriers use this stack's line-up, HSE06 edges for the channel, and dielectric-dependent PBE0 edges for the vibrating glass. The channel is two mirrored halves, whose backs are capped with hydrogen and face each other across a gap.", "check_against_measurements": {"summary": "Barriers for holes were compared with 18 photoemission values from three groups, mostly of simple oxides on GaN. A change of insulator within one group's values was 0.63 eV off, against 1.03 eV for predicting no change, but among the metal oxides alone it was hardly better than predicting no change. Barriers for electrons failed the same check (1.6 eV off, no better than no change), and oxynitrides, the interface's own dipole and the other properties are unchecked.", "properties": {"barrier for holes": {"bar": "missed, with an error in a change of 0.63 eV, where 0.5 was allowed and predicting no change gives 1.03", "least_change_taken_as_resolved": "0.65 eV"}}, "failed": {"barrier for electrons": "an error in a change of 1.63 eV, against a bar of 0.50 and 1.60 for predicting no change"}}, "known_limit": "Against 12 measured cases on GaN and SiC, ten of this method's conduction edges were within about 0.8 eV, as often high as low. MgO's was about 3 eV too low, and that of an oxide of Al and Ti 1.5 eV too high. So a change in the barrier for electrons between insulators was no better than predicting none.", "caveats": ["By our own rule, a cell is partly crystallised if its cations' strongest Bragg peak is over half a perfect crystal's. Glassy ones have 0.15 to 0.4 of it, and some lie between.", "The hybrid's gaps of these glasses can miss those of real films by about 2 eV either way. Silica's is 9.9 eV against a measured 8.9 (Afanas'ev and Stesmans, 2000), and MgO's barriers on GaN are 2.3 eV for holes and 0.1 for electrons, against a measured 1.2 and 2.8 (Supardan and colleagues, 2019)."], "against_photoemission": "This very pair wasn't compared. In the check's Ga₂O₃ on GaN, the insulator's conduction edge over the channel's valence edge is 0.38 eV below one group's measured value, and the barrier for holes is within 0.1 eV of one group's measured value. Nitrogen moves the valence edge, and this design may miss by another amount.", "quench_ps": 13.8, "partly_crystallised": false, "strongest_bragg_peak_of_the_cations": 0.209, "barriers_ev": {"electrons": 0.154, "holes": 1.141}, "r2scan_gap_at_one_k_point_ev": 2.081, "largest_force_left_ev_angstrom": 0.179, "structure_from_learned_potential": {"lattice_angstrom": [[9.567, 5.524, 0.0], [-9.567, 5.524, 0.0], [0.0, 0.0, 47.772]], "sites_fractional": [["Ga", 0.9969, 0.5, 0.5872], ["Ga", 0.1587, 0.8317, 0.587], ["Ga", 0.0001, 0.005, 0.5892], ["Ga", 0.1658, 0.3355, 0.5869], ["Ga", 0.3368, 0.6757, 0.5892], ["Ga", 0.3332, 0.1708, 0.5858], ["Ga", 0.5018, 0.5038, 0.5881], ["Ga", 0.6702, 0.8382, 0.5856], ["Ga", 0.5014, 0.0041, 0.5852], ["Ga", 0.6698, 0.335, 0.5849], ["Ga", 0.8299, 0.6655, 0.5863], ["Ga", 0.8316, 0.1677, 0.5878], ["N", 0.1654, 0.667, 0.575], ["N", 0.3291, 0.9999, 0.5741], ["N", 0.1663, 0.1693, 0.5737], ["N", 0.3342, 0.505, 0.5755], ["N", 0.502, 0.8373, 0.5731], ["N", 0.5014, 0.3366, 0.5737], ["N", 0.6643, 0.668, 0.5732], ["N", 0.8366, 0.0056, 0.5738], ["N", 0.6691, 0.1691, 0.5725], ["N", 0.8345, 0.5016, 0.5726], ["N", 0.9961, 0.8366, 0.5735], ["N", 0.9986, 0.3346, 0.5741], ["Ga", 0.1668, 0.6666, 0.5336], ["Ga", 0.3324, 0.9997, 0.533], ["Ga", 0.1657, 0.1663, 0.533], ["Ga", 0.3338, 0.5011, 0.5338], ["Ga", 0.5001, 0.8333, 0.5327], ["Ga", 0.5002, 0.3341, 0.5328], ["Ga", 0.6663, 0.6665, 0.5328], ["Ga", 0.8345, 0.0011, 0.5331], ["Ga", 0.6677, 0.1669, 0.5323], ["Ga", 0.8341, 0.5006, 0.5324], ["Ga", 0.9994, 0.8343, 0.5331], ["Ga", 0.9994, 0.3332, 0.5332], ["N", 0.0, 0.5, 0.5196], ["N", 0.1667, 0.8333, 0.5196], ["N", 0.0, 0.0, 0.5196], ["N", 0.1667, 0.3333, 0.5196], ["N", 0.3333, 0.6667, 0.5196], ["N", 0.3333, 0.1667, 0.5196], ["N", 0.5, 0.5, 0.5196], ["N", 0.6667, 0.8333, 0.5196], ["N", 0.5, 0.0, 0.5196], ["N", 0.6667, 0.3333, 0.5196], ["N", 0.8333, 0.6667, 0.5196], ["N", 0.8333, 0.1667, 0.5196], ["Ga", 0.0, 0.5, 0.4786], ["Ga", 0.1667, 0.8333, 0.4786], ["Ga", 0.0, 0.0, 0.4786], ["Ga", 0.1667, 0.3333, 0.4786], ["Ga", 0.3333, 0.6667, 0.4786], ["Ga", 0.3333, 0.1667, 0.4786], ["Ga", 0.5, 0.5, 0.4786], ["Ga", 0.6667, 0.8333, 0.4786], ["Ga", 0.5, 0.0, 0.4786], ["Ga", 0.6667, 0.3333, 0.4786], ["Ga", 0.8333, 0.6667, 0.4786], ["Ga", 0.8333, 0.1667, 0.4786], ["N", 0.1667, 0.6667, 0.4652], ["N", 0.3333, 1.0, 0.4652], ["N", 0.1667, 0.1667, 0.4652], ["N", 0.3333, 0.5, 0.4652], ["N", 0.5, 0.8333, 0.4652], ["N", 0.5, 0.3333, 0.4652], ["N", 0.6667, 0.6667, 0.4652], ["N", 0.8333, 1.0, 0.4652], ["N", 0.6667, 0.1667, 0.4652], ["N", 0.8333, 0.5, 0.4652], ["N", 0.0, 0.8333, 0.4652], ["N", 1.0, 0.3333, 0.4652], ["Ga", 0.1667, 0.6667, 0.4242], ["Ga", 0.3333, 1.0, 0.4242], ["Ga", 0.1667, 0.1667, 0.4242], ["Ga", 0.3333, 0.5, 0.4242], ["Ga", 0.5, 0.8333, 0.4242], ["Ga", 0.5, 0.3333, 0.4242], ["Ga", 0.6667, 0.6667, 0.4242], ["Ga", 0.8333, 1.0, 0.4242], ["Ga", 0.6667, 0.1667, 0.4242], ["Ga", 0.8333, 0.5, 0.4242], ["Ga", 0.0, 0.8333, 0.4242], ["Ga", 1.0, 0.3333, 0.4242], ["N", 0.0, 0.5, 0.4108], ["N", 0.1667, 0.8333, 0.4108], ["N", 0.0, 0.0, 0.4108], ["N", 0.1667, 0.3333, 0.4108], ["N", 0.3333, 0.6667, 0.4108], ["N", 0.3333, 0.1667, 0.4108], ["N", 0.5, 0.5, 0.4108], ["N", 0.6667, 0.8333, 0.4108], ["N", 0.5, 0.0, 0.4108], ["N", 0.6667, 0.3333, 0.4108], ["N", 0.8333, 0.6667, 0.4108], ["N", 0.8333, 0.1667, 0.4108], ["Ga", 0.0, 0.5, 0.3699], ["Ga", 0.1667, 0.8333, 0.3699], ["Ga", 0.0, 0.0, 0.3699], ["Ga", 0.1667, 0.3333, 0.3699], ["Ga", 0.3333, 0.6667, 0.3699], ["Ga", 0.3333, 0.1667, 0.3699], ["Ga", 0.5, 0.5, 0.3699], ["Ga", 0.6667, 0.8333, 0.3699], ["Ga", 0.5, 0.0, 0.3699], ["Ga", 0.6667, 0.3333, 0.3699], ["Ga", 0.8333, 0.6667, 0.3699], ["Ga", 0.8333, 0.1667, 0.3699], ["N", 0.1667, 0.6667, 0.3565], ["N", 0.3333, 1.0, 0.3565], ["N", 0.1667, 0.1667, 0.3565], ["N", 0.3333, 0.5, 0.3565], ["N", 0.5, 0.8333, 0.3565], ["N", 0.5, 0.3333, 0.3565], ["N", 0.6667, 0.6667, 0.3565], ["N", 0.8333, 1.0, 0.3565], ["N", 0.6667, 0.1667, 0.3565], ["N", 0.8333, 0.5, 0.3565], ["N", 0.0, 0.8333, 0.3565], ["N", 1.0, 0.3333, 0.3565], ["H", 0.3333, 1.0, 0.3351], ["H", 0.1667, 0.1667, 0.3351], ["H", 0.3333, 0.5, 0.3351], ["H", 0.5, 0.8333, 0.3351], ["H", 0.6667, 0.6667, 0.3351], ["H", 0.6667, 0.1667, 0.3351], ["H", 0.8333, 0.5, 0.3351], ["H", 0.0, 0.8333, 0.3351], ["H", 1.0, 0.3333, 0.3351], ["Ga", 0.0035, 0.5039, 0.9998], ["Ga", 0.1622, 0.833, 0.0032], ["Ga", 0.0093, 0.0041, 0.9966], ["Ga", 0.1655, 0.3336, 0.0001], ["Ga", 0.3305, 0.669, 0.9974], ["Ga", 0.3379, 0.1663, 0.001], ["Ga", 0.4972, 0.4998, 0.0022], ["Ga", 0.6694, 0.8375, 0.9997], ["Ga", 0.5029, 0.0009, 0.9988], ["Ga", 0.6681, 0.3398, 0.9997], ["Ga", 0.8373, 0.6705, 0.0011], ["Ga", 0.8346, 0.1703, 0.9998], ["N", 0.1674, 0.6678, 0.0146], ["N", 0.336, 0.9982, 0.0134], ["N", 0.1708, 0.1681, 0.0129], ["N", 0.3304, 0.5028, 0.0129], ["N", 0.5019, 0.8346, 0.0123], ["N", 0.5009, 0.3349, 0.0145], ["N", 0.6669, 0.6706, 0.0133], ["N", 0.8394, 0.0036, 0.0113], ["N", 0.6667, 0.1698, 0.0126], ["N", 0.8361, 0.503, 0.0138], ["N", 0.9973, 0.8396, 0.0147], ["N", 0.9988, 0.3345, 0.0137], ["Ga", 0.1669, 0.6659, 0.0546], ["Ga", 0.3344, 0.9998, 0.0544], ["Ga", 0.1667, 0.1663, 0.0539], ["Ga", 0.3323, 0.5008, 0.054], ["Ga", 0.4997, 0.833, 0.0536], ["Ga", 0.5005, 0.3334, 0.0548], ["Ga", 0.6671, 0.6677, 0.0543], ["Ga", 0.8351, 0.0005, 0.0533], ["Ga", 0.6667, 0.1672, 0.0538], ["Ga", 0.8341, 0.5003, 0.0543], ["Ga", 0.9992, 0.8347, 0.0548], ["Ga", 0.9998, 0.3338, 0.0543], ["N", 0.0, 0.5, 0.0678], ["N", 0.1667, 0.8333, 0.0678], ["N", 0.0, 0.0, 0.0678], ["N", 0.1667, 0.3333, 0.0678], ["N", 0.3333, 0.6667, 0.0678], ["N", 0.3333, 0.1667, 0.0678], ["N", 0.5, 0.5, 0.0678], ["N", 0.6667, 0.8333, 0.0678], ["N", 0.5, 0.0, 0.0678], ["N", 0.6667, 0.3333, 0.0678], ["N", 0.8333, 0.6667, 0.0678], ["N", 0.8333, 0.1667, 0.0678], ["Ga", 0.0, 0.5, 0.1087], ["Ga", 0.1667, 0.8333, 0.1087], ["Ga", 0.0, 0.0, 0.1087], ["Ga", 0.1667, 0.3333, 0.1087], ["Ga", 0.3333, 0.6667, 0.1087], ["Ga", 0.3333, 0.1667, 0.1087], ["Ga", 0.5, 0.5, 0.1087], ["Ga", 0.6667, 0.8333, 0.1087], ["Ga", 0.5, 0.0, 0.1087], ["Ga", 0.6667, 0.3333, 0.1087], ["Ga", 0.8333, 0.6667, 0.1087], ["Ga", 0.8333, 0.1667, 0.1087], ["N", 0.1667, 0.6667, 0.1221], ["N", 0.3333, 1.0, 0.1221], ["N", 0.1667, 0.1667, 0.1221], ["N", 0.3333, 0.5, 0.1221], ["N", 0.5, 0.8333, 0.1221], ["N", 0.5, 0.3333, 0.1221], ["N", 0.6667, 0.6667, 0.1221], ["N", 0.8333, 1.0, 0.1221], ["N", 0.6667, 0.1667, 0.1221], ["N", 0.8333, 0.5, 0.1221], ["N", 0.0, 0.8333, 0.1221], ["N", 1.0, 0.3333, 0.1221], ["Ga", 0.1667, 0.6667, 0.1631], ["Ga", 0.3333, 1.0, 0.1631], ["Ga", 0.1667, 0.1667, 0.1631], ["Ga", 0.3333, 0.5, 0.1631], ["Ga", 0.5, 0.8333, 0.1631], ["Ga", 0.5, 0.3333, 0.1631], ["Ga", 0.6667, 0.6667, 0.1631], ["Ga", 0.8333, 1.0, 0.1631], ["Ga", 0.6667, 0.1667, 0.1631], ["Ga", 0.8333, 0.5, 0.1631], ["Ga", 0.0, 0.8333, 0.1631], ["Ga", 1.0, 0.3333, 0.1631], ["N", 0.0, 0.5, 0.1765], ["N", 0.1667, 0.8333, 0.1765], ["N", 0.0, 0.0, 0.1765], ["N", 0.1667, 0.3333, 0.1765], ["N", 0.3333, 0.6667, 0.1765], ["N", 0.3333, 0.1667, 0.1765], ["N", 0.5, 0.5, 0.1765], ["N", 0.6667, 0.8333, 0.1765], ["N", 0.5, 0.0, 0.1765], ["N", 0.6667, 0.3333, 0.1765], ["N", 0.8333, 0.6667, 0.1765], ["N", 0.8333, 0.1667, 0.1765], ["Ga", 0.0, 0.5, 0.2175], ["Ga", 0.1667, 0.8333, 0.2175], ["Ga", 0.0, 0.0, 0.2175], ["Ga", 0.1667, 0.3333, 0.2175], ["Ga", 0.3333, 0.6667, 0.2175], ["Ga", 0.3333, 0.1667, 0.2175], ["Ga", 0.5, 0.5, 0.2175], ["Ga", 0.6667, 0.8333, 0.2175], ["Ga", 0.5, 0.0, 0.2175], ["Ga", 0.6667, 0.3333, 0.2175], ["Ga", 0.8333, 0.6667, 0.2175], ["Ga", 0.8333, 0.1667, 0.2175], ["N", 0.1667, 0.6667, 0.2309], ["N", 0.3333, 1.0, 0.2309], ["N", 0.1667, 0.1667, 0.2309], ["N", 0.3333, 0.5, 0.2309], ["N", 0.5, 0.8333, 0.2309], ["N", 0.5, 0.3333, 0.2309], ["N", 0.6667, 0.6667, 0.2309], ["N", 0.8333, 1.0, 0.2309], ["N", 0.6667, 0.1667, 0.2309], ["N", 0.8333, 0.5, 0.2309], ["N", 0.0, 0.8333, 0.2309], ["N", 1.0, 0.3333, 0.2309], ["H", 0.3333, 1.0, 0.2522], ["H", 0.1667, 0.1667, 0.2522], ["H", 0.3333, 0.5, 0.2522], ["H", 0.5, 0.8333, 0.2522], ["H", 0.6667, 0.6667, 0.2522], ["H", 0.6667, 0.1667, 0.2522], ["H", 0.8333, 0.5, 0.2522], ["H", 0.0, 0.8333, 0.2522], ["H", 1.0, 0.3333, 0.2522], ["O", 0.5826, 0.7286, 0.6704], ["O", 0.2631, 0.8916, 0.9251], ["Ga", 0.9152, 0.1494, 0.827], ["Ga", 0.5952, 0.5169, 0.8013], ["Y", 0.9197, 0.6564, 0.8209], ["O", 0.4474, 0.3009, 0.7142], ["Y", 0.8278, 0.9878, 0.6601], ["O", 0.3552, 0.7223, 0.6263], ["Ga", 0.7346, 0.4378, 0.7605], ["O", 0.0252, 0.8965, 0.8377], ["Y", 0.6784, 0.1959, 0.8136], ["Ga", 0.3936, 0.2585, 0.8913], ["O", 0.0259, 0.6011, 0.8568], ["O", 0.6757, 0.4795, 0.6678], ["O", 0.9692, 0.4716, 0.6266], ["O", 0.508, 0.8306, 0.7204], ["O", 0.5719, 0.9913, 0.7756], ["N", 0.8288, 0.6564, 0.6253], ["O", 0.1004, 0.0155, 0.9052], ["Y", 0.0007, 0.207, 0.7632], ["Ga", 0.7971, 0.7686, 0.7651], ["O", 0.1247, 0.3053, 0.9628], ["Ga", 0.5198, 0.3407, 0.6419], ["O", 0.5075, 0.1962, 0.6658], ["Ga", 0.4798, 0.9439, 0.698], ["O", 0.5446, 0.1113, 0.7162], ["O", 0.1396, 0.8367, 0.6259], ["Ga", 0.9756, 0.8276, 0.6405], ["O", 0.9516, 0.0842, 0.8656], ["O", 0.7733, 0.2932, 0.6773], ["O", 0.6693, 0.3705, 0.9614], ["O", 0.5297, 0.0106, 0.959], ["Ga", 0.6437, 0.7815, 0.7097], ["Ga", 0.9209, 0.5689, 0.8887], ["O", 0.956, 0.315, 0.8494], ["O", 0.8182, 0.6612, 0.9624], ["O", 0.0522, 0.015, 0.9574], ["O", 0.3009, 0.8375, 0.6827], ["N", 0.6909, 0.4291, 0.8149], ["O", 0.6752, 0.8395, 0.9584], ["O", 0.9724, 0.2178, 0.6738], ["O", 0.5089, 0.0354, 0.6228], ["O", 0.149, 0.5139, 0.6716], ["O", 0.8193, 0.9479, 0.7071], ["Ga", 0.6445, 0.6198, 0.8832], ["Ga", 0.4954, 0.4759, 0.7288], ["N", 0.0027, 0.5044, 0.9595], ["O", 0.6454, 0.2567, 0.7706], ["Ga", 0.6613, 0.1678, 0.6455], ["O", 0.7903, 0.5948, 0.8663], ["O", 0.3752, 0.168, 0.9633], ["Ga", 0.8944, 0.2742, 0.7025], ["O", 0.8517, 0.7869, 0.6715], ["Ga", 0.4972, 0.3447, 0.944], ["Ga", 0.6127, 0.2968, 0.6982], ["Ga", 0.5209, 0.8253, 0.7602], ["O", 0.6686, 0.7923, 0.8806], ["Ga", 0.7361, 0.9731, 0.8735], ["Ga", 0.8407, 0.5108, 0.944], ["O", 0.0707, 0.3766, 0.721], ["Ga", 0.0346, 0.7121, 0.755], ["O", 0.6433, 0.7654, 0.7515], ["Ga", 0.6595, 0.6635, 0.9493], ["O", 0.0727, 0.8273, 0.7873], ["O", 0.8285, 0.1662, 0.96], ["O", 0.7516, 0.4417, 0.7211], ["O", 0.6793, 0.8454, 0.6241], ["Ga", 0.265, 0.1804, 0.7019], ["Ga", 0.0404, 0.9679, 0.801], ["Ga", 0.6466, 0.4076, 0.8523], ["Ga", 0.088, 0.8859, 0.9328], ["O", 0.9608, 0.6184, 0.6786], ["O", 0.2154, 0.6056, 0.8191], ["Ga", 0.0092, 0.3448, 0.644], ["N", 0.8423, 0.4035, 0.9105], ["O", 0.3161, 0.6883, 0.96], ["Ga", 0.8216, 0.6291, 0.7021], ["Ga", 0.341, 0.386, 0.8487], ["O", 0.5869, 0.4852, 0.7626], ["Ga", 0.9672, 0.9497, 0.7263], ["O", 0.3381, 0.1951, 0.6253], ["O", 0.7262, 0.0392, 0.8389], ["O", 0.6484, 0.5638, 0.9185], ["O", 0.2608, 0.1921, 0.861], ["O", 0.345, 0.507, 0.7207], ["Y", 0.3211, 0.9847, 0.6488], ["Ga", 0.1397, 0.6598, 0.6897], ["Ga", 0.1699, 0.1721, 0.6446], ["O", 0.5195, 0.4989, 0.6273], ["Ga", 0.983, 0.3354, 0.9447], ["O", 0.6752, 0.3344, 0.6242], ["N", 0.0051, 0.0097, 0.6295], ["Ga", 0.1393, 0.1834, 0.9359], ["O", 0.8231, 0.1736, 0.6275], ["O", 0.2624, 0.3052, 0.6746], ["N", 0.5037, 0.4337, 0.869], ["O", 0.9088, 0.557, 0.7754], ["O", 0.143, 0.6583, 0.7307], ["O", 0.3585, 0.671, 0.7687], ["Ga", 0.2995, 0.5407, 0.7974], ["Ga", 0.1064, 0.4996, 0.8462], ["Ga", 0.6809, 0.2395, 0.8985], ["O", 0.5033, 0.5016, 0.9637], ["O", 0.2096, 0.4225, 0.8648], ["O", 0.1075, 0.8011, 0.9669], ["O", 0.1944, 0.0474, 0.674], ["N", 0.5064, 0.21, 0.9132], ["O", 0.0272, 0.2487, 0.9155], ["Ga", 0.2068, 0.4135, 0.6926], ["O", 0.3196, 0.2997, 0.9222], ["Ga", 0.4103, 0.0528, 0.9379], ["O", 0.6501, 0.2455, 0.8599], ["Ga", 0.6766, 0.6468, 0.6498], ["Ga", 0.2166, 0.5409, 0.7433], ["Ga", 0.518, 0.8087, 0.6442], ["Ga", 0.6462, 0.1255, 0.7483], ["Ga", 0.039, 0.2709, 0.8787], ["O", 0.6011, 0.9817, 0.667], ["O", 0.6444, 0.6137, 0.7097], ["O", 0.9285, 0.9642, 0.7675], ["O", 0.82, 0.177, 0.7348], ["Ga", 0.6828, 0.0065, 0.9427], ["O", 0.7555, 0.7019, 0.8009], ["O", 0.6956, 0.0597, 0.9045], ["Ga", 0.1657, 0.6952, 0.9471], ["O", 0.8664, 0.2178, 0.7956], ["O", 0.1767, 0.412, 0.7722], ["O", 0.4139, 0.4803, 0.8138], ["Ga", 0.8417, 0.5109, 0.6459], ["O", 0.9999, 0.6929, 0.9187], ["O", 0.0625, 0.1424, 0.808], ["N", 0.9174, 0.759, 0.7334], ["O", 0.1232, 0.1238, 0.728], ["Ga", 0.0854, 0.0219, 0.867], ["O", 0.1403, 0.3144, 0.6254]]}, "structure_after_r2scan": {"lattice_angstrom": [[9.567, 5.524, 0.0], [-9.567, 5.524, 0.0], [0.0, 0.0, 47.772]], "sites_fractional": [["Ga", 0.9972, 0.4987, 0.588], ["Ga", 0.16, 0.8319, 0.5865], ["Ga", 0.9993, 0.0042, 0.5889], ["Ga", 0.1653, 0.334, 0.5875], ["Ga", 0.3349, 0.6742, 0.5889], ["Ga", 0.3338, 0.1693, 0.5857], ["Ga", 0.5008, 0.5, 0.5876], ["Ga", 0.6684, 0.8374, 0.5856], ["Ga", 0.5028, 0.0048, 0.5847], ["Ga", 0.6697, 0.3343, 0.5855], ["Ga", 0.8322, 0.6686, 0.5878], ["Ga", 0.8311, 0.1667, 0.5883], ["N", 0.1643, 0.6654, 0.5749], ["N", 0.3302, 0.9995, 0.5738], ["N", 0.1669, 0.1691, 0.5737], ["N", 0.334, 0.5037, 0.5758], ["N", 0.5006, 0.8361, 0.5731], ["N", 0.5024, 0.3351, 0.5735], ["N", 0.6651, 0.6672, 0.574], ["N", 0.8349, 0.0047, 0.5738], ["N", 0.6709, 0.1704, 0.5726], ["N", 0.8347, 0.503, 0.5738], ["N", 0.9964, 0.8361, 0.5736], ["N", 0.9983, 0.3336, 0.5745], ["Ga", 0.1664, 0.6662, 0.5335], ["Ga", 0.3324, 0.9997, 0.5328], ["Ga", 0.1659, 0.1665, 0.5331], ["Ga", 0.3334, 0.5007, 0.5338], ["Ga", 0.4999, 0.8332, 0.5327], ["Ga", 0.5004, 0.3338, 0.5327], ["Ga", 0.6668, 0.6666, 0.5331], ["Ga", 0.8343, 0.0012, 0.5331], ["Ga", 0.6681, 0.1674, 0.5323], ["Ga", 0.8341, 0.5011, 0.533], ["Ga", 0.9991, 0.834, 0.5331], ["Ga", 0.9994, 0.3331, 0.5334], ["N", 0.0, 0.5, 0.5196], ["N", 0.1667, 0.8333, 0.5196], ["N", 0.0, 0.0, 0.5196], ["N", 0.1667, 0.3333, 0.5196], ["N", 0.3333, 0.6667, 0.5196], ["N", 0.3333, 0.1667, 0.5196], ["N", 0.5, 0.5, 0.5196], ["N", 0.6667, 0.8333, 0.5196], ["N", 0.5, 0.0, 0.5196], ["N", 0.6667, 0.3333, 0.5196], ["N", 0.8333, 0.6667, 0.5196], ["N", 0.8333, 0.1667, 0.5196], ["Ga", 0.0, 0.5, 0.4786], ["Ga", 0.1667, 0.8333, 0.4786], ["Ga", 0.0, 0.0, 0.4786], ["Ga", 0.1667, 0.3333, 0.4786], ["Ga", 0.3333, 0.6667, 0.4786], ["Ga", 0.3333, 0.1667, 0.4786], ["Ga", 0.5, 0.5, 0.4786], ["Ga", 0.6667, 0.8333, 0.4786], ["Ga", 0.5, 0.0, 0.4786], ["Ga", 0.6667, 0.3333, 0.4786], ["Ga", 0.8333, 0.6667, 0.4786], ["Ga", 0.8333, 0.1667, 0.4786], ["N", 0.1667, 0.6667, 0.4652], ["N", 0.3333, 1.0, 0.4652], ["N", 0.1667, 0.1667, 0.4652], ["N", 0.3333, 0.5, 0.4652], ["N", 0.5, 0.8333, 0.4652], ["N", 0.5, 0.3333, 0.4652], ["N", 0.6667, 0.6667, 0.4652], ["N", 0.8333, 1.0, 0.4652], ["N", 0.6667, 0.1667, 0.4652], ["N", 0.8333, 0.5, 0.4652], ["N", 0.0, 0.8333, 0.4652], ["N", 1.0, 0.3333, 0.4652], ["Ga", 0.1667, 0.6667, 0.4242], ["Ga", 0.3333, 1.0, 0.4242], ["Ga", 0.1667, 0.1667, 0.4242], ["Ga", 0.3333, 0.5, 0.4242], ["Ga", 0.5, 0.8333, 0.4242], ["Ga", 0.5, 0.3333, 0.4242], ["Ga", 0.6667, 0.6667, 0.4242], ["Ga", 0.8333, 1.0, 0.4242], ["Ga", 0.6667, 0.1667, 0.4242], ["Ga", 0.8333, 0.5, 0.4242], ["Ga", 0.0, 0.8333, 0.4242], ["Ga", 1.0, 0.3333, 0.4242], ["N", 0.0, 0.5, 0.4108], ["N", 0.1667, 0.8333, 0.4108], ["N", 0.0, 0.0, 0.4108], ["N", 0.1667, 0.3333, 0.4108], ["N", 0.3333, 0.6667, 0.4108], ["N", 0.3333, 0.1667, 0.4108], ["N", 0.5, 0.5, 0.4108], ["N", 0.6667, 0.8333, 0.4108], ["N", 0.5, 0.0, 0.4108], ["N", 0.6667, 0.3333, 0.4108], ["N", 0.8333, 0.6667, 0.4108], ["N", 0.8333, 0.1667, 0.4108], ["Ga", 0.0, 0.5, 0.3699], ["Ga", 0.1667, 0.8333, 0.3699], ["Ga", 0.0, 0.0, 0.3699], ["Ga", 0.1667, 0.3333, 0.3699], ["Ga", 0.3333, 0.6667, 0.3699], ["Ga", 0.3333, 0.1667, 0.3699], ["Ga", 0.5, 0.5, 0.3699], ["Ga", 0.6667, 0.8333, 0.3699], ["Ga", 0.5, 0.0, 0.3699], ["Ga", 0.6667, 0.3333, 0.3699], ["Ga", 0.8333, 0.6667, 0.3699], ["Ga", 0.8333, 0.1667, 0.3699], ["N", 0.1667, 0.6667, 0.3565], ["N", 0.3333, 1.0, 0.3565], ["N", 0.1667, 0.1667, 0.3565], ["N", 0.3333, 0.5, 0.3565], ["N", 0.5, 0.8333, 0.3565], ["N", 0.5, 0.3333, 0.3565], ["N", 0.6667, 0.6667, 0.3565], ["N", 0.8333, 1.0, 0.3565], ["N", 0.6667, 0.1667, 0.3565], ["N", 0.8333, 0.5, 0.3565], ["N", 0.0, 0.8333, 0.3565], ["N", 1.0, 0.3333, 0.3565], ["H", 0.3333, 1.0, 0.3351], ["H", 0.1667, 0.1667, 0.3351], ["H", 0.3333, 0.5, 0.3351], ["H", 0.5, 0.8333, 0.3351], ["H", 0.6667, 0.6667, 0.3351], ["H", 0.6667, 0.1667, 0.3351], ["H", 0.8333, 0.5, 0.3351], ["H", 0.0, 0.8333, 0.3351], ["H", 1.0, 0.3333, 0.3351], ["Ga", 0.0025, 0.4986, 0.9995], ["Ga", 0.1591, 0.8276, 0.0032], ["Ga", 0.0085, 0.0006, 0.9968], ["Ga", 0.1635, 0.331, 1.0], ["Ga", 0.3327, 0.6654, 0.9992], ["Ga", 0.3374, 0.1617, 0.001], ["Ga", 0.4945, 0.4936, 0.0025], ["Ga", 0.668, 0.8308, 0.9999], ["Ga", 0.502, 0.9968, 0.9995], ["Ga", 0.6675, 0.3358, 0.9997], ["Ga", 0.8352, 0.667, 0.0012], ["Ga", 0.8335, 0.1658, 0.9996], ["N", 0.1664, 0.6635, 0.0146], ["N", 0.3334, 0.9925, 0.0134], ["N", 0.1707, 0.1655, 0.0127], ["N", 0.3294, 0.4978, 0.0136], ["N", 0.5032, 0.8321, 0.013], ["N", 0.5004, 0.3301, 0.0146], ["N", 0.6647, 0.6647, 0.0136], ["N", 0.8378, 0.999, 0.0113], ["N", 0.6662, 0.1664, 0.0127], ["N", 0.8359, 0.5002, 0.0136], ["N", 0.996, 0.836, 0.0147], ["N", 0.9968, 0.3302, 0.0138], ["Ga", 0.1665, 0.6654, 0.0546], ["Ga", 0.3339, 0.9991, 0.0544], ["Ga", 0.1668, 0.1663, 0.0537], ["Ga", 0.332, 0.4998, 0.0543], ["Ga", 0.5001, 0.8329, 0.054], ["Ga", 0.5004, 0.3328, 0.0548], ["Ga", 0.6667, 0.6669, 0.0544], ["Ga", 0.8348, 0.0, 0.0533], ["Ga", 0.6668, 0.167, 0.0538], ["Ga", 0.8341, 0.4999, 0.0542], ["Ga", 0.9989, 0.8344, 0.0548], ["Ga", 0.9994, 0.3333, 0.0543], ["N", 0.0, 0.5, 0.0678], ["N", 0.1667, 0.8333, 0.0678], ["N", 0.0, 0.0, 0.0678], ["N", 0.1667, 0.3333, 0.0678], ["N", 0.3333, 0.6667, 0.0678], ["N", 0.3333, 0.1667, 0.0678], ["N", 0.5, 0.5, 0.0678], ["N", 0.6667, 0.8333, 0.0678], ["N", 0.5, 0.0, 0.0678], ["N", 0.6667, 0.3333, 0.0678], ["N", 0.8333, 0.6667, 0.0678], ["N", 0.8333, 0.1667, 0.0678], ["Ga", 0.0, 0.5, 0.1087], ["Ga", 0.1667, 0.8333, 0.1087], ["Ga", 0.0, 0.0, 0.1087], ["Ga", 0.1667, 0.3333, 0.1087], ["Ga", 0.3333, 0.6667, 0.1087], ["Ga", 0.3333, 0.1667, 0.1087], ["Ga", 0.5, 0.5, 0.1087], ["Ga", 0.6667, 0.8333, 0.1087], ["Ga", 0.5, 0.0, 0.1087], ["Ga", 0.6667, 0.3333, 0.1087], ["Ga", 0.8333, 0.6667, 0.1087], ["Ga", 0.8333, 0.1667, 0.1087], ["N", 0.1667, 0.6667, 0.1221], ["N", 0.3333, 1.0, 0.1221], ["N", 0.1667, 0.1667, 0.1221], ["N", 0.3333, 0.5, 0.1221], ["N", 0.5, 0.8333, 0.1221], ["N", 0.5, 0.3333, 0.1221], ["N", 0.6667, 0.6667, 0.1221], ["N", 0.8333, 1.0, 0.1221], ["N", 0.6667, 0.1667, 0.1221], ["N", 0.8333, 0.5, 0.1221], ["N", 0.0, 0.8333, 0.1221], ["N", 1.0, 0.3333, 0.1221], ["Ga", 0.1667, 0.6667, 0.1631], ["Ga", 0.3333, 1.0, 0.1631], ["Ga", 0.1667, 0.1667, 0.1631], ["Ga", 0.3333, 0.5, 0.1631], ["Ga", 0.5, 0.8333, 0.1631], ["Ga", 0.5, 0.3333, 0.1631], ["Ga", 0.6667, 0.6667, 0.1631], ["Ga", 0.8333, 1.0, 0.1631], ["Ga", 0.6667, 0.1667, 0.1631], ["Ga", 0.8333, 0.5, 0.1631], ["Ga", 0.0, 0.8333, 0.1631], ["Ga", 1.0, 0.3333, 0.1631], ["N", 0.0, 0.5, 0.1765], ["N", 0.1667, 0.8333, 0.1765], ["N", 0.0, 0.0, 0.1765], ["N", 0.1667, 0.3333, 0.1765], ["N", 0.3333, 0.6667, 0.1765], ["N", 0.3333, 0.1667, 0.1765], ["N", 0.5, 0.5, 0.1765], ["N", 0.6667, 0.8333, 0.1765], ["N", 0.5, 0.0, 0.1765], ["N", 0.6667, 0.3333, 0.1765], ["N", 0.8333, 0.6667, 0.1765], ["N", 0.8333, 0.1667, 0.1765], ["Ga", 0.0, 0.5, 0.2175], ["Ga", 0.1667, 0.8333, 0.2175], ["Ga", 0.0, 0.0, 0.2175], ["Ga", 0.1667, 0.3333, 0.2175], ["Ga", 0.3333, 0.6667, 0.2175], ["Ga", 0.3333, 0.1667, 0.2175], ["Ga", 0.5, 0.5, 0.2175], ["Ga", 0.6667, 0.8333, 0.2175], ["Ga", 0.5, 0.0, 0.2175], ["Ga", 0.6667, 0.3333, 0.2175], ["Ga", 0.8333, 0.6667, 0.2175], ["Ga", 0.8333, 0.1667, 0.2175], ["N", 0.1667, 0.6667, 0.2309], ["N", 0.3333, 1.0, 0.2309], ["N", 0.1667, 0.1667, 0.2309], ["N", 0.3333, 0.5, 0.2309], ["N", 0.5, 0.8333, 0.2309], ["N", 0.5, 0.3333, 0.2309], ["N", 0.6667, 0.6667, 0.2309], ["N", 0.8333, 1.0, 0.2309], ["N", 0.6667, 0.1667, 0.2309], ["N", 0.8333, 0.5, 0.2309], ["N", 0.0, 0.8333, 0.2309], ["N", 1.0, 0.3333, 0.2309], ["H", 0.3333, 1.0, 0.2522], ["H", 0.1667, 0.1667, 0.2522], ["H", 0.3333, 0.5, 0.2522], ["H", 0.5, 0.8333, 0.2522], ["H", 0.6667, 0.6667, 0.2522], ["H", 0.6667, 0.1667, 0.2522], ["H", 0.8333, 0.5, 0.2522], ["H", 0.0, 0.8333, 0.2522], ["H", 1.0, 0.3333, 0.2522], ["O", 0.5885, 0.7107, 0.6695], ["O", 0.2541, 0.8617, 0.9266], ["Ga", 0.8962, 0.1031, 0.8282], ["Ga", 0.5705, 0.4805, 0.8018], ["Y", 0.8992, 0.6126, 0.8207], ["O", 0.412, 0.2457, 0.7163], ["Y", 0.8198, 0.9728, 0.6603], ["O", 0.3491, 0.719, 0.6265], ["Ga", 0.6973, 0.3825, 0.7666], ["O", 0.0055, 0.8499, 0.8383], ["Y", 0.6503, 0.135, 0.8155], ["Ga", 0.3751, 0.2178, 0.8921], ["O", 0.0052, 0.5571, 0.857], ["O", 0.6772, 0.4775, 0.6677], ["O", 0.9682, 0.4673, 0.6274], ["O", 0.47, 0.7683, 0.7213], ["O", 0.5452, 0.9342, 0.7775], ["N", 0.8377, 0.6679, 0.6278], ["O", 0.0934, 0.9762, 0.9043], ["Y", 0.9698, 0.1476, 0.764], ["Ga", 0.7813, 0.7374, 0.7652], ["O", 0.1189, 0.303, 0.9629], ["Ga", 0.5145, 0.328, 0.6431], ["O", 0.4964, 0.181, 0.6663], ["Ga", 0.4433, 0.8869, 0.7007], ["O", 0.5065, 0.0522, 0.7197], ["O", 0.1446, 0.8323, 0.6251], ["Ga", 0.9976, 0.8435, 0.6423], ["O", 0.9332, 0.0379, 0.8674], ["O", 0.7391, 0.2416, 0.6815], ["O", 0.6713, 0.3646, 0.9613], ["O", 0.5234, 0.9939, 0.9599], ["Ga", 0.6162, 0.7344, 0.7109], ["Ga", 0.9044, 0.5305, 0.8891], ["O", 0.9385, 0.268, 0.8504], ["O", 0.8122, 0.657, 0.9627], ["O", 0.0534, 0.0061, 0.9579], ["O", 0.2648, 0.7972, 0.6856], ["N", 0.6661, 0.3875, 0.8138], ["O", 0.6687, 0.8233, 0.9586], ["O", 0.9606, 0.1979, 0.6749], ["O", 0.5151, 0.0387, 0.6221], ["O", 0.1306, 0.4804, 0.6737], ["O", 0.7792, 0.9067, 0.7076], ["Ga", 0.6275, 0.575, 0.8843], ["Ga", 0.4601, 0.4229, 0.7306], ["N", 0.0027, 0.4972, 0.959], ["O", 0.6108, 0.1971, 0.7735], ["Ga", 0.6581, 0.1655, 0.6455], ["O", 0.7684, 0.5469, 0.8666], ["O", 0.3795, 0.1566, 0.9637], ["Ga", 0.8666, 0.2303, 0.7049], ["O", 0.9021, 0.8253, 0.6753], ["Ga", 0.499, 0.3328, 0.9431], ["Ga", 0.5727, 0.2309, 0.7028], ["Ga", 0.4914, 0.7694, 0.7612], ["O", 0.6609, 0.7529, 0.8858], ["Ga", 0.7232, 0.9309, 0.8758], ["Ga", 0.8418, 0.5087, 0.9444], ["O", 0.0401, 0.3305, 0.7231], ["Ga", 0.0038, 0.6661, 0.7555], ["O", 0.6192, 0.7185, 0.7524], ["Ga", 0.6492, 0.6449, 0.9488], ["O", 0.0481, 0.7806, 0.7876], ["O", 0.8198, 0.1534, 0.96], ["O", 0.7081, 0.3793, 0.7251], ["O", 0.6736, 0.8432, 0.6242], ["Ga", 0.2367, 0.1299, 0.7006], ["Ga", 0.0166, 0.9232, 0.8022], ["Ga", 0.6253, 0.3646, 0.8515], ["Ga", 0.074, 0.8574, 0.9329], ["O", 0.9338, 0.5758, 0.6823], ["O", 0.1939, 0.5606, 0.8205], ["Ga", 0.0054, 0.3346, 0.645], ["N", 0.8397, 0.3673, 0.9122], ["O", 0.3233, 0.6781, 0.9617], ["Ga", 0.7757, 0.553, 0.7062], ["Ga", 0.3221, 0.3452, 0.8498], ["O", 0.5472, 0.4281, 0.7642], ["Ga", 0.9354, 0.8821, 0.7135], ["O", 0.3402, 0.1935, 0.6248], ["O", 0.7069, 0.99, 0.8409], ["O", 0.6339, 0.5235, 0.9203], ["O", 0.2436, 0.1516, 0.8615], ["O", 0.3097, 0.4519, 0.7226], ["Y", 0.3295, 0.9506, 0.6498], ["Ga", 0.1131, 0.62, 0.6928], ["Ga", 0.1712, 0.1611, 0.6428], ["O", 0.5188, 0.4881, 0.6268], ["Ga", 0.96, 0.3219, 0.941], ["O", 0.6753, 0.333, 0.6253], ["N", 0.0024, 0.0089, 0.6286], ["Ga", 0.1366, 0.1797, 0.9391], ["O", 0.8207, 0.1712, 0.6283], ["O", 0.2431, 0.2693, 0.6758], ["N", 0.4863, 0.3929, 0.8696], ["O", 0.8809, 0.5098, 0.7759], ["O", 0.1155, 0.6114, 0.7329], ["O", 0.3295, 0.6166, 0.7699], ["Ga", 0.2685, 0.487, 0.7985], ["Ga", 0.0851, 0.454, 0.8475], ["Ga", 0.6728, 0.2064, 0.8989], ["O", 0.495, 0.4868, 0.9641], ["O", 0.192, 0.3814, 0.8662], ["O", 0.0963, 0.7801, 0.9672], ["O", 0.194, 0.0168, 0.6697], ["N", 0.4991, 0.1823, 0.9134], ["O", 0.0151, 0.2195, 0.9165], ["Ga", 0.1715, 0.3629, 0.6942], ["O", 0.3117, 0.2752, 0.9224], ["Ga", 0.4009, 0.0303, 0.9388], ["O", 0.6393, 0.2093, 0.8602], ["Ga", 0.6695, 0.628, 0.6482], ["Ga", 0.1841, 0.4881, 0.7454], ["Ga", 0.5102, 0.7855, 0.6448], ["Ga", 0.6184, 0.0713, 0.7509], ["Ga", 0.0243, 0.2255, 0.8796], ["O", 0.5502, 0.9395, 0.668], ["O", 0.6057, 0.561, 0.7104], ["O", 0.904, 0.9224, 0.7726], ["O", 0.7915, 0.1304, 0.7367], ["Ga", 0.6759, 0.9885, 0.9437], ["O", 0.7336, 0.6588, 0.8006], ["O", 0.6857, 0.0286, 0.9051], ["Ga", 0.173, 0.6824, 0.9492], ["O", 0.838, 0.1617, 0.7967], ["O", 0.1416, 0.3575, 0.7742], ["O", 0.3905, 0.438, 0.8151], ["Ga", 0.8461, 0.5152, 0.6461], ["O", 0.9635, 0.6638, 0.9176], ["O", 0.0478, 0.102, 0.8107], ["N", 0.8821, 0.7075, 0.7333], ["O", 0.083, 0.0557, 0.7236], ["Ga", 0.0694, 0.9777, 0.867], ["O", 0.1394, 0.3105, 0.626]]}, "definitions": "The barrier for holes is the channel's valence edge less the insulator's, and that for electrons is the insulator's conduction edge less the channel's. By our own rule, the glass's valence edge passes over one filled level for every 20 anions, which in oxides usually puts it 0.2 to 0.7 eV under the highest, and with nitrogen can put it further. Its conduction edge passes over up to as many empty levels that are spread over fewer than ten atoms.", "run_times": ["r²SCAN and HSE06 on the channel's crystal (4 atoms): 11 s on 16 vCPUs (Intel Xeon).", "melt, quench and vibrations of the glass with PET-MAD, 6 runs (119 atoms): 2,063 to 3,114 s each on 4 vCPUs (AMD EPYC).", "r²SCAN relaxation of the glass in the DFT code, 6 runs (119 atoms): 244 to 648 s each on 16 vCPUs (Intel Xeon).", "levels of the glass in the DFT code, once with HSE06 and twice with dielectric-dependent PBE0, 6 runs (119 atoms): 579 to 1,473 s each on 16 vCPUs (Intel Xeon).", "melt and quench of the insulator on the channel with PET-MAD, 10 runs (303 atoms): 1,064 to 2,178 s each on 16 vCPUs (AMD EPYC).", "r²SCAN relaxation of the stack in the DFT code, 10 runs (393 atoms): 365 to 1,041 s each on 16 vCPUs (Intel Xeon)."]}